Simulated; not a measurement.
{"formula": "Ba2CoPtN", "space_group": "P4/mmm", "property": "optical response and colour of a metal", "method": {"name": "r²SCAN", "program": "dft", "known_error": "In our tests on 21 metals, its reflectance near 633 nm missed the measured one by 4 percentage points in the median, but by 19 to 28 in copper, TiN and AuAl₂, and in an earlier test by 38 in VN."}, "notes": ["The spectrum is that of independent particles, without local fields or spin–orbit coupling. The free electrons' damping isn't calculated, but taken as 0.1 eV. The transitions between bands are smeared by 0.1 eV, and their lifetimes, which would smooth peaks and dips, are left out.", "A reflectance is a flat surface's at normal incidence, and the colour is that of its mirror reflection in daylight. They and ε are means over polarisations. The film is free-standing and has that mean ε, and the sunlight is AM1.5G. The sphere is far smaller than the wavelength, and a value for a range is a mean over photon energy.", "These are the figures of the magnetic order that is given, and can change much with that order. The plasma energy and colour can be far off if the moments are false.", "The lowest plasmon is taken as the first energy at which ε₁ rises through zero with an ε₂ under 2, or under 5 if that zero is sharp. The strongest peak of energy loss can lie far higher. Over 8 eV ε₁ often grazes zero, so the plasmon can be many eV wide, and another zero could have counted. Its energy hasn't been tested against measurement.", "The remaining notes are on the crystal's structure and ground state.", "r²SCAN can give a metal moments that are too large, or that the real one lacks, and can choose the wrong order."], "caution": "The crystal's structure or ground state is in some doubt; see the notes after the results.", "values": {"unscreened_plasma_energy_of_free_electrons_eV": 1.52, "least_unscreened_plasma_energy_over_polarisations_eV": 1.22, "polarisation_of_plasmon_and_onset": "along c", "lowest_plasmon_eV": 9.11, "interband_onset_eV": null, "reflectance_percent": {"450 nm": 43, "550 nm": 44, "633 nm": 45, "650 nm": 45}, "permittivity_at_633_nm": {"ε1": 8.1, "ε2": 16}, "interband_ε2": {"0.5 eV": 14, "0.75 eV": 11, "1 eV": 11, "1.25 eV": 12, "1.5 eV": 11, "2 eV": 16, "3 eV": 11, "5 eV": 4.5}, "colour_CIELAB": {"L*": 72, "a*": 0, "b*": 2, "C*": 2}, "sunlight_absorbed_by_an_opaque_piece_percent": 58, "daylight_through_a_10_nm_film_percent": 30, "width_of_hyperbolic_range_eV": 0.0, "absorption_of_a_small_sphere_in_water_um2_per_um3": {"400 to 700 nm": 15, "700 to 1350 nm": 4.5}, "mean_interband_ε2_from_800_to_2500_nm": 12}, "structure": {"cell": {"a": 5.684, "c": 3.559}, "sites": [["Ba", "2e", 0, 0.5, 0.5], ["Co", "1a", 0, 0, 0], ["Pt", "1c", 0.5, 0.5, 0], ["N", "1b", 0, 0, 0.5]], "relaxed_in": "r²SCAN", "starting_structure": "a calculated one from the Alexandria database"}, "ground_state": {"method": "r²SCAN", "program": "dft", "energy_above_hull_meV_per_atom": 81, "magnetic_order": "antiferromagnetic"}, "notes_on_the_results": {"notes": ["The free electrons' plasma energy is 1.52 eV (1.2 across c and 2.0 along c). The plasmon is given for light polarised along c, where the crystal conducts best. That polarisation's ε₁ first rises through zero at 0.30 eV, but with an ε₂ of 37 that is too damped to count as a plasmon. The lowest zero that is sharp, or has little loss, is the plasmon at 9.11 eV.", "Up to 8 eV, the mean ε₂ of the transitions between bands has a local peak of 16 at 2.0 eV. For light polarised along c, the ε₂ of the transitions between bands is already over 1 at 0.3 eV, the lowest energy that is looked at, so no onset is given. A clear window, in which it stays under 1 just above the plasmon, is looked for only where the plasmon lies under 5 eV.", "At 633 nm, by axis, ε is 11 + 12i across c and 3.1 + 24i along c. Depending on the polarisation, it reflects 40% across c and 54% along c, a contrast of 14 points.", "The absorption of a small sphere of it in water has no strong, clear peak between 0.5 and 5 eV, but rises to 78 μm² per μm³ by 5 eV. The sphere's plasmon needs ε₁ near −3.5 and a small ε₂.", "From 4.02 eV to 5.25 eV, ε₁ is negative for one polarisation and positive for another, and that is the widest of several such stretches. But to count as hyperbolic it has to be larger in size than ε₂ in both, and no such range is 0.05 eV wide. Within that stretch it comes nearest at 4.32 eV, where ε is 0.42 + 5.6i across c and −0.64 + 5.1i along c.", "The remaining notes are on the crystal's structure and ground state.", "The ground state's bands, in r²SCAN, touch or overlap only slightly, and that functional can close a real gap."]}, "run_times": {"this_property": ["r²SCAN single point with independent-particle optics (10 atoms, 360 k-points, 180-point k-mesh for the optics, 167 bands, k·p interpolation between the k-points, spin-polarised): 84 s on 16 vCPUs (AMD EPYC)."]}}